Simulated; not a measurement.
{"material": "amorphous W₅₆N₃₉Si₅", "nominal_atomic_percent": {"N": 39.0, "Si": 5.0, "W": 56.0}, "how_its_cells_were_made": "The learned potential PET-MAD-S 1.6 cooled 6 melts of about 100 atoms (starting temperature 3700 to 4200 K) at 82 to 93 K/ps, with its pressure corrected to DFT's, to 45% of their starting temperature, and then to 300 K in a few ps. VASP, in r²SCAN at one k-point, without spin, then relaxed each glass's atoms and volume at 0 K. Springs keep nitrogen atoms from pairing while a cell is hot, so a real melt might lose that nitrogen as gas. So fast a quench leaves more disorder than a real glass has, and the composition may really crystallise or unmix. A quench can leave far fewer Si–N bonds than a sputtered film has.", "cell": "Number 1 of 4. One cell's values scatter about the glass's.", "atoms_in_the_cell": {"N": 38, "Si": 5, "W": 55}, "structure": {"method": "A learned potential's quench, relaxed in r²SCAN by VASP.", "cubic_cell_side_angstrom": 10.816, "positions_angstrom": {"N": [[10.09, 6.78, 4.75], [0.4, 6.6, 7.4], [1.9, 5.7, 5.12], [7.99, 7.7, 6.68], [8.12, 1.53, 2.53], [0.14, 5.7, 1.98], [10.32, 0.28, 3.1], [5.83, 2.85, 1.68], [10.81, 9.07, 9.15], [8.28, 9.98, 3.87], [1.48, 8.33, 4.31], [8.68, 6.85, 1.98], [3.25, 2.63, 9.95], [3.38, 0.41, 6.63], [0.92, 4.19, 10.56], [6.81, 10.3, 1.33], [6.07, 7.49, 1.57], [4.74, 3.45, 7.59], [5.12, 8.88, 7.96], [3.76, 9.27, 10.16], [10.72, 3.01, 3.29], [5.66, 2.14, 5.35], [6.79, 8.88, 10.12], [2.07, 3.48, 6.76], [5.49, 5.06, 9.7], [1.86, 0.21, 9.31], [8.9, 5.75, 10.36], [0.91, 7.18, 10.56], [2.67, 8.45, 7.18], [7.06, 4.34, 4.76], [8.03, 5.01, 6.97], [2.84, 4.93, 1.27], [3.82, 9.51, 4.75], [2.92, 5.73, 8.63], [0.14, 9.39, 6.49], [9.71, 3.66, 5.51], [7.32, 7.15, 4.23], [5.03, 0.6, 9.04]], "Si": [[7.68, 2.58, 8.67], [5.28, 9.66, 3.75], [8.15, 10.58, 7.43], [4.32, 5.84, 5.43], [3.08, 2.63, 3.28]], "W": [[6.59, 3.55, 6.65], [2.43, 8.49, 0.56], [5.14, 9.13, 0.89], [9.33, 1.92, 6.64], [3.57, 10.03, 8.17], [10.09, 6.98, 9.14], [7.57, 7.21, 0.31], [4.12, 0.91, 4.75], [6.85, 8.06, 8.26], [2.12, 5.76, 10.34], [1.12, 3.87, 1.85], [1.34, 2.17, 10.4], [1.67, 1.48, 6.13], [4.83, 5.43, 7.91], [0.25, 10.73, 8.02], [0.64, 9.47, 2.84], [5.19, 2.66, 9.42], [0.89, 6.55, 3.57], [6.76, 6.22, 6.0], [8.81, 10.42, 1.73], [9.98, 4.95, 7.15], [9.88, 10.55, 5.15], [10.12, 1.87, 1.56], [5.54, 0.88, 2.03], [6.2, 4.58, 0.6], [2.99, 0.03, 2.17], [7.73, 2.44, 0.74], [7.6, 5.4, 3.09], [1.08, 1.32, 3.72], [8.91, 9.33, 9.9], [3.89, 3.18, 1.02], [4.25, 6.39, 1.17], [4.6, 8.18, 6.19], [9.82, 3.88, 9.84], [3.1, 8.2, 3.09], [3.81, 3.32, 5.82], [0.85, 3.94, 5.04], [0.58, 2.87, 7.96], [9.87, 7.79, 6.37], [5.64, 3.41, 3.6], [9.38, 1.19, 9.7], [5.39, 7.03, 3.46], [9.07, 8.12, 3.58], [7.22, 9.01, 5.36], [6.96, 0.89, 4.28], [7.52, 5.41, 8.85], [10.32, 7.76, 1.1], [3.22, 5.13, 3.41], [6.64, 0.27, 10.25], [8.63, 3.15, 3.85], [9.3, 4.83, 1.37], [0.48, 10.35, 10.8], [3.5, 0.55, 10.54], [1.97, 9.77, 5.69], [2.41, 6.57, 6.94]]}}, "density": {"method": "The volume that VASP's r²SCAN gave after the learned potential's quench.", "known_error": "Against 31 measured amorphous metals it was 3% high on average, and its root-mean-square error in a change was 9%.", "g_per_cm3": 14.2}, "resistivity": {"method": "Calculated by the Kubo–Greenwood formula, in r²SCAN without spin, by our plane-wave PAW DFT code, at 500 eV on a shifted 3×3×3 mesh. The formula's delta function is broadened to a half-width of 0.1 eV at 1/e of its height. The conductivity is averaged over the axes. The structure is VASP's relaxed one, with no thermal motion, so the temperature enters only by the Fermi function. Spin–orbit coupling, localisation beyond the cell, and a real sample's impurities, voids and surfaces are left out.", "known_error": "It narrowly missed our bar on 93 measured amorphous metals with under 40% of Mn, Fe and Co. It was about 10% low on average, and the root-mean-square error of the logarithm was 26% (32% among films), against 53% for one constant. By a split made afterwards, the 71 that are based on transition metals give 21% against 28%, with 83% of clearly different pairs in the right order, where our bar is 85%. All ten that measure over 300 µΩ cm came out at 0.4 to 0.7 of that. Only one of the 93 held nitrogen, and none was a boride or phosphide of an early transition metal.", "cautions": ["Some of these results are doubtful; see the notes after them."], "at_300_k_microohm_cm": 290.0, "at_other_broadenings_microohm_cm": {"0.05 eV": 418.0, "0.2 eV": 241.0, "0.4 eV": 232.0}, "notes_on_the_results": {"cautions": ["In this cell, the program found no broadening at which the conductivity is level at 300 K.", "Halving or doubling the broadening changes it by over a fifth, so it isn't converged.", "The ten checked alloys that were calculated at over 200 µΩ cm came out at 0.5 to 1.4 of their measured values, and mostly too low."]}}, "density_of_states": {"method": "Our sums over the same levels, in r²SCAN without spin, by our plane-wave PAW DFT code, each broadened by exp(−x²/s²) with s = 0.15 eV, and counting both spins.", "known_error": "It wasn't checked against measurements. A measured Sommerfeld coefficient is larger than the bare one, by the electrons' coupling to vibrations and spins.", "at_the_fermi_level_per_ev_and_atom": 0.36}, "run_times": ["r²SCAN ground state and Kubo–Greenwood sums in our DFT code (98 atoms): 130 s on 16 vCPUs (AMD EPYC)."]}